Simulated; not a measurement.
{"subject": "A step of wet etching: the As–O bond of As(OH)₂–OAs(OH)₂, attacked in water by HCl, with 3 further water molecules", "context": "The cluster is a free molecule that stands for one site of the native oxide of a III–V compound of As, with no lattice to hold it. The etchant is met in hydrochloric acid and the SC-2 clean. Clusters and etchants are crossed systematically, so this needn't be a workable etch, and one step's rate isn't a film's etch rate.", "cluster_smiles": "O[As](O)[O:2][As:1](O)O", "etchant_smiles": "[ClH:3]", "numbered_atoms": "1 is the centre, 2 leaves it, and 3 or an atom like it attacks. Protons on N, O, S and halogens are free to move, so the names are of the starting forms.", "total_charge": 0, "method": {"search": "A learned potential (OrbMol-v2), with a correction for the solvent that we fitted to DFT, searched at random for the complexes, intermediates and saddles, with protons passing directly or by way of the other molecules. It kept only paths on which the named etchant breaks the named bond, though a water may bind the centre too, and which leave the cluster's other bonds whole. So an attack by another of the molecules, on another bond or on a capping group may be faster. Most of that search ran on a quicker network that we taught to copy the potential, which then refined the lowest. All structures are closed shells, so no path by way of radicals, or of the solid's own electrons and holes, was searched.", "structures_and_vibrations": "B3LYP-D4 in PySCF, in a C-PCM continuum of water with SMD's radii (but at least 2 Å for metals), then converged the lowest candidates, followed each saddle downhill to both its ends by relaxations in short steps, and gave the vibrations, by differences of its forces. Its basis is def2-SVP on H to F, and def2-TZVP on heavier atoms without the main groups' f functions, with diffuse functions on N, chalcogens and halogens. Every structure, vibration and energy here is from DFT or beyond. ", "energies": "Final energies are single points by PySCF, in the def2-TZVPD basis with density fitting, in SMD's continuum of water at 25 °C, with SMD18's radii for Br and I and at least 2 Å for each metal. Elements past Kr have def2's scalar-relativistic core potentials, and there is no other relativity, no spin–orbit coupling and no counterpoise correction. The second continuum is C-PCM, with 1.2 times the van der Waals radii (1.32 Å for H, and at least 2.4 Å for metals) and no surface tensions. The values in a vacuum are on the same structures. There most ions with two or more negative charges don't bind their last electrons, which only the basis holds in. CCSD(T) is a composite estimate of its basis limit in a vacuum, with ωB97M-V's solvation energy added: Hartree–Fock in quadruple zeta, MP2's correlation extrapolated from triple and quadruple zeta (both by PySCF), and Psi4's DLPNO-CCSD(T) less its local MP2 in triple zeta, with its normal cut-offs, but for a tight one on pairs and looser ones on triples. The bases are jun-cc-pV(n+d)Z for H, B to F and Al to Cl, cc-pwCVnZ for the d block, and aug-cc-pwCVnZ less its highest diffuse shell for the heavier p block, with core potentials from Cu on. The d block's outer cores and the heavier p block's d shells are correlated, and other cores are frozen. On 14 small reactions of ours, the local approximation was 0.014 eV (0.6% of their mean size) from canonical CCSD(T) on average, and at most 0.04 eV (3%), and bound every complex a little too weakly.", "charges_and_bond_orders": "Charges, Wiberg's bond orders (both in intrinsic atomic orbitals) and frontier levels are ωB97M-V's in SMD. Atoms are numbered by their lines in that point's own structure, and angles are in degrees.", "free_energies": "A free energy adds to each method's energy the zero-point and thermal terms of a rigid rotor and harmonic oscillator, with Grimme's free-rotor entropy for soft modes, at 1 mol/L. Each state is the lowest arrangement that was found for it, with no symmetry number or entropy of conformers, so values are for one bond. Changes of conformer and of hydrogen bonds, the moves of protons away from an intermediate's centre or within the reactants' and products' complexes, and a metal's uptake of water are all taken to be fast.", "barriers_and_rates": "The barrier is the largest rise in free energy along the path, from the separate reactants, their complex, or any intermediate that is reached before that rise's top. B3LYP-D4, with estimated thermal terms, judges which minima off the path are so reached. But where such a minimum seemed deep enough to raise the barrier, and its way in lay within about 30 kJ/mol of that top, ωB97M-V at 25 °C settles it for all methods. Every method's barrier is along the path that is lowest by ωB97M-V, which needn't be its own lowest. Rates are Eyring's, with no tunnelling or recrossing. The continuum is that of pure water at 25 °C at every temperature, which is a rough stand-in for a hot or concentrated bath, and its own entropy is counted in the energy. Bringing molecules together costs a gas's entropy here, so a barrier from the separate reactants probably grows too fast with temperature, by roughly 15 kJ/mol in 100 K, and these rates give no reliable activation energy."}, "known_errors": "These calculations missed their check against measurements, in every method. On 31 measured rates of molecules in water, ωB97M-V's barriers are 13 kJ/mol (17%) off on average, which is over a hundredfold in rate. It orders 49 of 53 clearly different pairs of molecules' rates rightly, but its differences are about as far off as the measured ones are large. Against 19 etch rates of Si, Ge and their compounds, each taken as one site's barrier, it's 27 kJ/mol (30%) off, and orders only 16 of 21 clear pairs rightly, so it doesn't predict selectivities. Its 22 activation energies are 30 kJ/mol (51%) too low on average. No molecule tested an oxidation, fluoride's attack on Si, or any bond of Si or Ge but Si–O, and nothing tested HfO₂, ZrO₂, a low-k film or any III–V compound but AlN. In our own tests, three new searches in place of the one, with an earlier and less thorough way of following them up, moved 102 barriers by 4 kJ/mol (6%) on average, 13 of them by over 10, and by at most 26. Converging and vibrating the structures again in a triple-zeta basis on every atom moved 21 smaller cases' barriers by 1.2 kJ/mol (1.4%) on average, and by at most 4. The forces leave out the grid's response. Adding it, on a finer grid, moved 34 structures' free energies by 0.3 kJ/mol on average (0.4% of a typical barrier), and by at most 3.", "separate_reactants": {"about": "The zero of every level is the cluster alone at 1 mol/L, and the etchant together with its waters at 1 mol/L, each in the continuum. That leaves out the coming together of Cl⁻ and H₃O⁺ from a dilute bath, whose free energy is +22 kJ/mol by ωB97M-V at 1 mol/L, from three waters round each.", "cluster": {"centre": "As5", "centre's_charge": 1.36, "centre's_neighbours": [{"atoms": "As5–O4", "group": "O(As), which leaves", "length_ang": 1.821, "bond_order": 0.78, "charge": -0.9, "hydrogen_bonds_accepted": 0}, {"atoms": "As5–O6", "group": "OH", "length_ang": 1.848, "bond_order": 0.74, "charge": -0.83, "hydrogen_bonds_accepted": 1, "angle_from_the_leaving_atom": 98}, {"atoms": "As5–O7", "group": "OH", "length_ang": 1.797, "bond_order": 0.83, "charge": -0.86, "hydrogen_bonds_accepted": 0, "angle_from_the_leaving_atom": 99}], "highest_filled_eV": -9.56, "lowest_empty_eV": 1.063}, "etchant_with_its_waters": {"molecules": "Cl⁻ + H₃O⁺ + 2 H₂O", "highest_filled_eV": -9.665}}, "mechanism": "direct: no adduct of the new group was found to lie on the path", "lowest_path_found": [{"point": "the reactants' complex", "molecules": "As₂H₄O₅ + Cl⁻ + H₃O⁺ + 2 H₂O", "free_energy_at_25_C_kJ_per_mol": {"ωB97M-V": 13.0, "PBE0-D3(BJ)": 7.7, "r²SCAN-D4": 8.1, "LC-ωPBE-D3(BJ)": 13.8, "ωB97M-V in C-PCM": 25.1}, "energy_without_thermal_terms_by_ωB97M-V_kJ_per_mol": -52.3, "centre": "As5", "centre's_charge": 1.37, "centre's_neighbours": [{"atoms": "As5–O4", "group": "O(As), which leaves", "length_ang": 1.847, "bond_order": 0.74, "charge": -0.86, "hydrogen_bonds_accepted": 1}, {"atoms": "As5–O6", "group": "OH", "length_ang": 1.808, "bond_order": 0.81, "charge": -0.83, "hydrogen_bonds_accepted": 1, "angle_from_the_leaving_atom": 99}, {"atoms": "As5–O7", "group": "OH", "length_ang": 1.824, "bond_order": 0.79, "charge": -0.81, "hydrogen_bonds_accepted": 1, "angle_from_the_leaving_atom": 98}]}, {"point": "saddle 1", "what": "Between the two ends of its descents, As5–Cl8 forms, As5–O4 breaks and H22 moves from O11 to O4.", "unstable_mode_per_cm": "638i", "that_mode_mostly_changes": ["O4–H22", "O11–H22"], "free_energy_at_25_C_kJ_per_mol": {"ωB97M-V": 52.2, "PBE0-D3(BJ)": 44.9, "r²SCAN-D4": 41.8, "LC-ωPBE-D3(BJ)": 56.3, "ωB97M-V in C-PCM": 49.1}, "energy_without_thermal_terms_by_ωB97M-V_kJ_per_mol": 10.0, "centre": "As5", "centre's_charge": 1.28, "centre's_neighbours": [{"atoms": "As5–O4", "group": "O(As), which leaves", "length_ang": 2.057, "bond_order": 0.46, "charge": -0.82, "hydrogen_bonds_accepted": 1}, {"atoms": "As5–O6", "group": "OH", "length_ang": 1.863, "bond_order": 0.72, "charge": -0.79, "hydrogen_bonds_accepted": 2, "angle_from_the_leaving_atom": 86}, {"atoms": "As5–O7", "group": "OH", "length_ang": 1.794, "bond_order": 0.85, "charge": -0.85, "hydrogen_bonds_accepted": 0, "angle_from_the_leaving_atom": 93}, {"atoms": "As5–Cl8", "group": "Cl", "length_ang": 2.612, "bond_order": 0.4, "charge": -0.69, "hydrogen_bonds_accepted": 0, "angle_from_the_leaving_atom": 171}], "other_changing_bonds": [{"atoms": "O4–H22", "length_ang": 1.233, "bond_order": 0.4}, {"atoms": "O11–H22", "length_ang": 1.19, "bond_order": 0.43}]}, {"point": "the products' complex", "molecules": "AsH₃O₃ + AsH₂O₂Cl + 3 H₂O", "free_energy_at_25_C_kJ_per_mol": {"ωB97M-V": 9.6, "PBE0-D3(BJ)": 5.3, "r²SCAN-D4": 7.5, "LC-ωPBE-D3(BJ)": 13.5, "ωB97M-V in C-PCM": 6.3}, "energy_without_thermal_terms_by_ωB97M-V_kJ_per_mol": -40.7, "centre": "As5", "centre's_charge": 1.28, "centre's_neighbours": [{"atoms": "As5–O4", "group": "OH(As), which leaves", "length_ang": 4.235, "bond_order": 0, "charge": -0.82, "hydrogen_bonds_accepted": 1}, {"atoms": "As5–O6", "group": "OH", "length_ang": 1.79, "bond_order": 0.83, "charge": -0.81, "hydrogen_bonds_accepted": 1}, {"atoms": "As5–O7", "group": "OH", "length_ang": 1.769, "bond_order": 0.9, "charge": -0.84, "hydrogen_bonds_accepted": 0}, {"atoms": "As5–Cl8", "group": "Cl", "length_ang": 2.346, "bond_order": 0.7, "charge": -0.45, "hydrogen_bonds_accepted": 1}]}], "barrier": {"at_25_C_kJ_per_mol": {"ωB97M-V": 52.2, "PBE0-D3(BJ)": 44.9, "r²SCAN-D4": 41.8, "LC-ωPBE-D3(BJ)": 56.3, "ωB97M-V in C-PCM": 49.1}, "range_over_the_methods_kJ_per_mol": 14.5, "that_range_as_percent_of_ωB97M-V's_barrier": 28, "by_ωB97M-V_it_runs": "from the separate reactants to saddle 1", "its_parts_by_ωB97M-V_kJ_per_mol": {"energy_in_a_vacuum": -32.3, "the_continuum": 42.3, "zero_point_energy": -5.0, "thermal_enthalpy": 5.5, "minus_T_times_entropy": 41.7}, "the_same_rise_by_the_structures'_B3LYP-D4_kJ_per_mol": 30.1}, "rates": [{"celsius": 25, "barrier_by_ωB97M-V_kJ_per_mol": 52.2, "log10_of_the_rate_per_second_with_1_mol_per_L_of_etchant_with_its_parts_together": {"ωB97M-V": 3.6, "PBE0-D3(BJ)": 4.9, "r²SCAN-D4": 5.5, "LC-ωPBE-D3(BJ)": 2.9, "ωB97M-V in C-PCM": 4.2}}, {"celsius": 80, "barrier_by_ωB97M-V_kJ_per_mol": 60.9, "log10_of_the_rate_per_second_with_1_mol_per_L_of_etchant_with_its_parts_together": {"ωB97M-V": 3.9, "PBE0-D3(BJ)": 4.9, "r²SCAN-D4": 5.4, "LC-ωPBE-D3(BJ)": 3.3, "ωB97M-V in C-PCM": 4.3}}], "net_reaction": {"about": "That bond's reaction with the neutral reagent, between separate molecules in the continuum with no explicit water, each at 1 mol/L but for water, which is pure. Against eight measured equilibria, ωB97M-V's net reactions are 28 kJ/mol (109%) too favourable for the four in which HF replaces a borate's OH, and 6 (47%) off on average for the rest.", "smiles": "Cl + O[As](O)O[As](O)O >> O[As](O)Cl + O[As](O)O", "free_energy_at_25_C_kJ_per_mol": {"ωB97M-V": -36.0, "PBE0-D3(BJ)": -41.9, "r²SCAN-D4": -43.4, "LC-ωPBE-D3(BJ)": -29.6, "CCSD(T)": -36.5, "ωB97M-V in C-PCM": -27.7}, "energy_without_thermal_terms_by_ωB97M-V_kJ_per_mol": -22.0}, "other_saddles_or_held_points": {"about": "These are the structures' own B3LYP-D4 energies, with no thermal terms, above the reactants' complex. None is on the paths above.", "list": [{"between": ["the reactants' complex", "an adduct"], "is_a_saddle": true, "energy_kJ_per_mol": 45.1, "changing_bonds_ang": ["As–Cl 3.03", "O–H 1.31", "O–H 1.13"]}, {"between": ["the products' complex", "a side reaction's product"], "is_a_saddle": true, "energy_kJ_per_mol": 46.5, "changing_bonds_ang": ["As–Cl 3.68", "As–O 2.06"]}, {"between": ["an adduct", "an adduct"], "is_a_saddle": true, "energy_kJ_per_mol": 65.2, "changing_bonds_ang": ["O–H 1.26", "O–H 1.55", "O–H 1.17", "O–H 1.03"]}]}, "starts_in_the_search": 9445, "series": ["M(OH)₂–OM(OH)₂, in which what changes is the element M", "As(OH)₂–OAs(OH)₂ with each etchant"], "structures_ang": {"the separate cluster": ["O -0.747 1.045 1.390", "As 0.690 1.654 0.398", "O 1.780 0.318 0.911", "O 0.170 0.983 -1.211", "As -0.522 -0.645 -1.642", "O 0.636 -1.676 -0.636", "O -1.847 -0.708 -0.430", "H -1.339 1.792 1.585", "H 1.476 -0.529 0.504", "H 1.302 -2.069 -1.226", "H -1.599 -0.164 0.357"], "the reactants' complex": ["O 1.885 -0.054 1.435", "As 2.503 -0.814 -0.106", "O 2.678 -2.521 0.446", "O 0.871 -0.975 -0.951", "As -0.697 -1.738 -0.343", "O -0.695 -1.068 1.336", "O 0.016 -3.288 0.301", "Cl -2.291 1.604 1.569", "O -2.355 1.385 -1.537", "O 0.653 2.338 0.672", "O 0.202 1.470 -1.667", "H 1.009 -0.449 1.662", "H 1.795 -2.946 0.552", "H -1.240 -0.239 1.377", "H -0.073 -3.988 -0.369", "H -0.246 2.207 1.058", "H -0.827 1.457 -1.705", "H -2.461 1.476 -0.556", "H -2.810 2.152 -1.919", "H 1.178 1.575 1.018", "H 0.481 0.508 -1.533", "H 0.424 1.907 -0.743"], "saddle 1": ["O -3.428 0.409 0.291", "As -2.469 -0.907 -0.574", "O -1.952 -1.869 0.861", "O -1.035 0.205 -0.701", "As -0.012 1.263 0.736", "O 0.210 -0.368 1.608", "O -1.511 1.817 1.551", "Cl 1.344 2.246 2.741", "O 1.636 -2.088 -0.036", "O 2.228 1.573 -2.217", "O 0.763 -0.649 -2.076", "H -4.272 0.055 0.621", "H -1.230 -1.397 1.341", "H 0.628 -0.187 2.469", "H -2.303 1.342 1.192", "H 3.191 1.451 -2.194", "H 1.373 0.136 -2.189", "H 1.197 -1.508 0.633", "H 2.583 -2.036 0.164", "H 2.012 1.991 -1.367", "H 1.208 -1.248 -1.403", "H -0.159 -0.231 -1.452"], "the products' complex": ["O -1.068 -2.774 0.515", "As 0.396 -1.979 1.290", "O -0.494 -0.449 1.600", "O 1.264 -1.536 -0.251", "As -2.344 -0.142 -1.975", "O -1.438 0.653 -0.652", "O -2.890 -1.538 -1.035", "Cl -0.489 -1.139 -3.010", "O 2.367 1.068 -0.016", "O 0.416 2.372 -1.392", "O 1.290 1.448 2.534", "H -0.864 -3.689 0.253", "H -0.876 -0.064 0.762", "H -0.799 1.369 -0.968", "H -2.198 -1.953 -0.445", "H 2.059 0.141 -0.124", "H 2.092 1.292 0.903", "H 0.652 -1.393 -1.002", "H 0.326 3.260 -1.014", "H 1.182 1.957 -0.909", "H 0.830 2.292 2.657", "H 0.586 0.806 2.277"]}, "run_times": ["search by a learned potential (OrbMol-v2) plus a model of solvation, 3 runs (11 to 22 atoms): 75 to 1,207 s each on 16 vCPUs (AMD EPYC, Intel Xeon).", "convergence of saddles, with the descents to their ends, by B3LYP-D4 in C-PCM water, in PySCF, 8 runs (22 atoms): 88 to 1,403 s each on 8 vCPUs (AMD EPYC, Intel Xeon).", "relaxation of the lowest candidates by B3LYP-D4 in C-PCM water, in PySCF, 2 runs (22 atoms): 288 to 521 s each on 8 vCPUs (AMD EPYC, Intel Xeon).", "vibrations by B3LYP-D4 in C-PCM water, in PySCF, 4 runs (11 to 22 atoms): 98 to 1,904 s each on 16 vCPUs (AMD EPYC, Intel Xeon).", "def2-TZVPD single points in PySCF, in four functionals in SMD water, and in ωB97M-V also in C-PCM and a vacuum, 9 runs (2 to 22 atoms): 9 to 1,414 s each on 4 vCPUs (AMD EPYC, Intel Xeon).", "relaxation of the lowest candidates by B3LYP-D4 in C-PCM water, in PySCF, 5 runs (2 to 11 atoms): 16 to 324 s each on 4 vCPUs (AMD EPYC).", "vibrations by B3LYP-D4 in C-PCM water, in PySCF, 4 runs (2 to 11 atoms): 7 to 170 s each on 4 vCPUs (AMD EPYC).", "search by a learned potential (OrbMol-v2) plus a model of solvation, 3 runs (2 to 7 atoms): 9 to 149 s each on 4 vCPUs (AMD EPYC)."]}